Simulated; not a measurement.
{"formula": "AgIn3P2Te2", "space_group": "P-4m2", "property": "point defect", "of": {"defect": "C on P's site"}, "method": {"name": "r²SCAN+rVV10 supercell at one k-point, searched from several starting structures in PBEsol, corrected for its size, and set against HSE06's band edges", "program": "VASP 6.6.1, with our DFT code for the band edges and the permittivity, and pydefect 0.10.1 for the correction", "known_error": "Twenty-four acceptors' levels were 0.26 eV from measured ones on average, and mostly too deep; formation energies were 0.5 eV off for Schottky and Frenkel pairs, nearly all in halides, and a like calculation of neutral oxygen vacancies was 0.8 eV off."}, "notes": ["Only the nearest neighbours are listed, so longer bonds may be left out.", "The remaining notes are on the crystal's structure and ground state.", "The ground state's two gaps alone don't show whether spin–orbit coupling has inverted the bands.", "r²SCAN+rVV10 puts Cu's and Ag's filled d levels too high, so such a compound's gap is typically 0.6 to 1.1 eV too narrow, and can close.", "With spin–orbit coupling a gap in r²SCAN+rVV10 is usually too narrow, unless the bands are inverted, so it needn't be nearer the real one than the gap without."], "caution": "Some of these results are doubtful; see the notes after them.", "values": {"host_band_gap_eV": 0.72, "stable_charges": [0, -1], "transition_levels": [{"charges": "0/-1", "above_valence_band_eV": 0.05, "below_conduction_band_eV": 0.68, "kind": "shallow acceptor"}], "formation_energy_with_fermi_level_at_valence_band_top_eV": {"0": 3.09, "-1": 3.14}, "formation_energy_with_fermi_level_in_mid_gap_eV": 2.78, "growth_for_these_energies": {"favours_the_defect": "most", "chemical_potentials_from_elements_at_0_K_eV": {"C": 0.0, "P": -0.25}, "in_equilibrium_with": ["the phases into which the crystal would decompose, in its place", "elemental Ag", "elemental C", "solid InP from the Materials Project", "solid AgInTe₂ from the Materials Project", "solid InTe (structure by analogy)"]}}, "structure": {"cell": {"a": 4.301, "c": 12.629}, "sites": [["Ag", "1a", 0, 0, 0], ["In", "1d", 0, 0, 0.5], ["In", "2f", 0.5, 0.5, 0.2755], ["P", "2g", 0, 0.5, 0.3877], ["Te", "2g", 0, 0.5, 0.8642]], "relaxed_in": "r²SCAN+rVV10", "starting_structure": "a calculated one, made by putting other elements into a structure from the Materials Project or the Crystallography Open Database and relaxing it with the learned potential PET-OMat"}, "ground_state": {"method": "r²SCAN+rVV10", "program": "our DFT code", "energy_above_hull_meV_per_atom": 25, "magnetic_order": "none"}, "notes_on_the_results": {"notes": ["Charges from +1 to −1 were calculated, in a supercell of 48 atoms whose images lie 9.6 Å apart. There, at one mean-value k-point, away from Γ, VASP relaxed ten defect structures with PBEsol, and then, with r²SCAN+rVV10, the best at each charge that the defect held. A relaxation stops, often at its first step in the second functional, once it is predicted to gain under 4 meV more in the first or 8 meV in the second, and that gain is counted. One that runs out of steps may have up to 50 meV left. The size correction (after Kumagai and Oba) uses a static permittivity of 11.1 to 11.6 by axis, from our DFT code's perturbation theory with r²SCAN. That functional gives this crystal a direct gap of only 0.35 eV, so the permittivity is a rough one, from a coarse k-mesh that avoids the points of high symmetry.", "Aligned by the mean electrostatic potential, HSE06's valence-band top lies 0.27 eV below r²SCAN+rVV10's, and its conduction-band bottom 0.14 eV above r²SCAN+rVV10's, whose gap is 0.32 eV with the supercell's settings. These values leave out spin–orbit coupling, which narrows the ground state's gap by 0.12 eV. Unless it is said below, a deep level stays put while those edges move, so its depth changes by that edge's shift.", "The level (0/−1) is shallow: no deeper state of its hole was found by a search that began in PBEsol, and a hydrogen-like model with a calculated band mass of 0.47 free-electron masses binds it by roughly 0.049 eV.", "At a charge of −1, it has 4 In at 2.23 Å, where P had 4 In at 2.58 Å.", "These energies put the crystal 25 meV per atom above its competing phases of other formulas, which is within the functional's error, so it is taken as level with them, which narrows the chemical potentials' range or fixes them.", "With the Fermi level at the valence-band top, the formation energy is 4.82 eV at a charge of +1. By these runs that charge is never stable, and in a larger cell the defect may not keep it."]}, "run_times": {"this_property": ["Our DFT code, r²SCAN single point, 2 runs (8 atoms): 6 s (36 k-points) and 9 s (144 k-points) on 4 vCPUs (AMD EPYC 9R45).", "Our DFT code, r²SCAN single point with band energies, 4 runs (8 atoms): from 10 s (100 k-points, bands at 3 k-points) to 29 s (100 k-points, bands at 78 k-points) on 4 vCPUs (Intel Xeon), summing to 65 s.", "Our DFT code, HSE06 single point with band energies (8 atoms, 147 k-points, bands at 4 k-points): 2.3 min on 16 vCPUs (AMD EPYC).", "Our DFT code, HSE06 single point (8 atoms, 147 k-points): 84 s on 16 vCPUs (Intel Xeon).", "Our DFT code, r²SCAN DFPT permittivity and Born charges with their ground state (8 atoms, 36 k-points): 3.2 min on 4 vCPUs (Intel Xeon 6975P-C).", "Our DFT code, r²SCAN DFPT Γ-point phonons with their ground state (8 atoms, 36 k-points): 26 min on 4 vCPUs (Intel Xeon Platinum 8375C).", "pydefect, finite-size charge corrections, 9 runs: 2 s each on 4 vCPUs, summing to 18 s.", "Its runs, timed or not, include those on the perfect crystal, and any on an element, but not those behind its hull of competing phases."]}}